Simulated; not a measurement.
{"title": "Al(CH₃)₃(g) + H* → Al(CH₃)₂* + CH₄(g), at a surface In atom on H-covered InN(0001)", "sort": "exchange with a surface group", "process": "epitaxy on InN from the vapour, or its doping, pretreatment or contamination", "equation": "Al(CH₃)₃(g) + H* → Al(CH₃)₂* + CH₄(g)", "surface": "H-covered InN(0001): the face that ends in In. Three top atoms in four bear H. The site is a surface In atom. In the equation, * marks a group on the surface.", "molecules": ["trimethylaluminium"], "series": [{"series": "exchange with a surface group, as the crystal changes (reaction: Al(CH₃)₃(g) + H* → Al(CH₃)₂* + CH₄(g); face: (0001); cover of the other sites: H)", "what_changes": "the crystal", "here": "InN, at a surface In atom, with one top atom in four uncovered"}, {"series": "exchange with a surface group, as the reaction changes (crystal: InN; face: (0001); cover of the other sites: H; at a surface In atom, with one top atom in four uncovered)", "what_changes": "the reaction", "here": "Al(CH₃)₃(g) + H* → Al(CH₃)₂* + CH₄(g)"}, {"series": "exchange with a surface group, as the face changes (reaction: Al(CH₃)₃(g) + H* → Al(CH₃)₂* + CH₄(g); crystal: InN; cover of the other sites: H)", "what_changes": "the face", "here": "(0001), at a surface In atom, with one top atom in four uncovered"}], "method": {"slab": "The slab has 8 atomic layers, and was built at the bulk's r²SCAN+rVV10 lattice constants. Its lowest two layers are held, as is the underside's ending of H on three dangling bonds in four and BF₃ on the fourth. The top's reconstruction and cover were chosen, and weren't tested against others. For this record DFT relaxed all but the 45 held atoms of the slab's 126 (In₄₈B₃N₄₈H₁₈F₉), in a periodic cell of 12.25 by 12.25 Å at 120° (1.30 nm²) that is 30 Å high.", "dft": "Plane-wave PAW DFT in our DFT code, with a cutoff of 570 eV (around which the plane waves fade out), a 2×2 mesh of k-points shifted from Γ by 0.5 and 0.5 of a step, Gaussian smearing of 0.02 eV and a dipole correction. Each gas is one molecule in a box, at the same cutoff. Structures were converged on r²SCAN+rVV10's own forces, to 0.03 eV/Å unless a doubt says otherwise, by our optimiser, in which a learned potential only chooses the next point. Each energy is then a single point with a search for lower electronic states, magnetic ones included. The values in HSE06-D3(BJ), rev-vdW-DF2 and RPBE are such single points on r²SCAN+rVV10's structures, and not those methods' own minima or saddles. RPBE has no dispersion term, so can put a state that dispersion binds, as it does a large adsorbed molecule, far too high.", "search": "Paths were searched with the potential PET-MAD (PET-MAD-S 1.6, learned from r²SCAN without spin), with D3(BJ) added. From 1 choice of reacting atoms it relaxed 112 poses with the bonds half made, tried to climb from 16 of them to saddles, and drove the bonds from 10 other starts, and found 9 paths, repeats included. One of the lowest paths was then tried in DFT. Each saddle has a negative curvature in DFT, and was followed down on both sides. A lower path, or another reaction altogether, may exist. Any barrier between the gas and the path's start wasn't searched for in DFT.", "zero_point_terms": "They are harmonic, from the vibrations of 18 atoms at and around the reacting bonds, with all the others held. Each is for r²SCAN+rVV10's own states, and needn't suit a method whose value is between others.", "warnings": "The optimiser's points go through the program's interface for dynamics, which can warn of a trajectory's energy whenever the search jumps to an unrelated structure. A real change of electronic state at a given structure shows against its single point, and is then listed as a doubt."}, "known_errors": ["This sort of step hasn't been checked against measurements. Where 17 of our saddles' energies from the gas were set against experiments, mostly for small molecules on silicon and metals, r²SCAN+rVV10 was off by 0.38 eV on average (70% of their mean size), and too low in 16. On the same structures the error was 0.30 eV (55%) in rev-vdW-DF2, 0.28 eV (51%) in RPBE.", "In 94 random steps of this kind, a second search with two to four times the tries found a path more than 0.1 eV lower, or one with no barrier, in 6, where barriers averaged 1.0 eV. Six slower ones hadn't ended, and neither search can find a mechanism that wasn't among its routes.", "On our structures, mostly of non-metals, VASP's single points repeated 133 of r²SCAN+rVV10's barriers to 0.008 eV on average (1% of their mean size), and 159 reaction energies to 0.012 eV (1%). A finer k-mesh moved such values by under 0.01 eV on average (under 1%), and by 0.17 eV at most.", "Energies are electronic ones, extrapolated to no smearing, with no zero-point, thermal or entropy terms and no spin–orbit coupling. They hold for this slab and coverage, and the slab's size wasn't varied for this case."], "doubts": ["Some of these results are doubtful; see the notes after them."], "reacting_bonds": {"site_and_mechanism": "the molecule's C atom bonds to the surface group's H atom, and the rest of the molecule stays on the surface", "bonds_to_form": ["C128–H125"], "bonds_to_break": ["Al127–C128", "In6–H125"], "pairs_that_the_search_drew_together": ["Al127–In6"]}, "outcome": "One saddle was found on the path.", "values": [{"quantity": "barrier", "definition": "The energy of the saddle less that of the path's start.", "eV": {"r²SCAN+rVV10": 1.14, "HSE06-D3(BJ)": 1.26, "rev-vdW-DF2": 1.0, "RPBE": 1.05}, "agreement": "The slab's 3 methods with dispersion span 0.26 eV, or 23% of r²SCAN+rVV10's value.", "zero_point_term_to_add_eV": {"r²SCAN+rVV10": -0.04}}, {"quantity": "saddle's energy from the gas", "definition": "The energy of the saddle less that of the reactants apart. It's negative where the saddle lies below the gas's level.", "eV": {"r²SCAN+rVV10": -0.07, "HSE06-D3(BJ)": -0.07, "rev-vdW-DF2": 0.02, "RPBE": 0.89}, "agreement": "The slab's 3 methods with dispersion lie on both sides of zero, and span 0.09 eV. RPBE, without dispersion, has the opposite sign to r²SCAN+rVV10.", "zero_point_term_to_add_eV": {"r²SCAN+rVV10": 0.02}}, {"quantity": "reverse barrier", "definition": "The energy of the saddle less that of the path's end.", "eV": {"HSE06-D3(BJ)": 1.73, "rev-vdW-DF2": 1.69, "RPBE": 1.6}, "zero_point_term_to_add_eV": {"r²SCAN+rVV10": -0.17}}, {"quantity": "adsorption energy", "definition": "The energy of the path's start less that of the reactants apart. It's negative where the gas binds, before it reacts. Only places near the reacting sites were searched.", "eV": {"r²SCAN+rVV10": -1.21, "HSE06-D3(BJ)": -1.33, "rev-vdW-DF2": -0.99, "RPBE": -0.16}, "agreement": "The slab's 3 methods with dispersion agree on the sign, and span 0.34 eV, or 28% of r²SCAN+rVV10's value. RPBE, without dispersion, has the same sign as r²SCAN+rVV10.", "zero_point_term_to_add_eV": {"r²SCAN+rVV10": 0.06}}, {"quantity": "reaction energy, with further reactions"}, {"quantity": "reaction energy before anything leaves"}, {"quantity": "desorption energy of what leaves, with further reactions"}], "rate_constants": {"about": "log₁₀ of rates in s⁻¹ over one saddle at one site, by harmonic transition-state theory. Each takes its method's energies, and r²SCAN+rVV10's quantum vibrations of the atoms that the zero-point terms cover, with those under 50 cm⁻¹ raised to that. The spread is that of the methods with dispersion. It isn't the whole error, since tunnelling, other paths, anharmonic motion and the other atoms' entropy are left out. None is given where a barrier is too low for the theory, or from a molecule that the method binds by under 3kT. They haven't been checked against measurements, and aren't rates of growth or etching.", "tables": [{"of": "From the gas over the saddle. It's for a free site and an ideal gas at 1 Torr, and holds while adsorbed molecules mostly desorb again. None is given where they would mostly fill the site.", "rates": [{"celsius": 400, "log10_per_second": {"r²SCAN+rVV10": -0.4, "HSE06-D3(BJ)": -0.4, "rev-vdW-DF2": -1.0, "RPBE": -7.6}, "spread_in_decades": 0.6}, {"celsius": 550, "log10_per_second": {"r²SCAN+rVV10": -0.3, "HSE06-D3(BJ)": -0.3, "rev-vdW-DF2": -0.9, "RPBE": -6.2}, "spread_in_decades": 0.6}, {"celsius": 700, "log10_per_second": {"r²SCAN+rVV10": -0.3, "HSE06-D3(BJ)": -0.3, "rev-vdW-DF2": -0.7, "RPBE": -5.3}, "spread_in_decades": 0.4}]}, {"of": "From the path's start over the saddle. The molecule can desorb instead, so this doesn't rank gases by how readily they react.", "rates": [{"celsius": 400, "log10_per_second": {"r²SCAN+rVV10": 4.0, "HSE06-D3(BJ)": 3.2, "rev-vdW-DF2": 5.1, "RPBE": null}, "spread_in_decades": 1.9}, {"celsius": 550, "log10_per_second": {"r²SCAN+rVV10": 5.6, "HSE06-D3(BJ)": 4.9, "rev-vdW-DF2": 6.4, "RPBE": null}, "spread_in_decades": 1.5}, {"celsius": 700, "log10_per_second": {"r²SCAN+rVV10": 6.6, "HSE06-D3(BJ)": 6.0, "rev-vdW-DF2": 7.3, "RPBE": null}, "spread_in_decades": 1.3}]}, {"of": "Backwards from the path's end over the saddle. The molecule can desorb instead, so this doesn't rank gases by how readily they react.", "rates": [{"celsius": 400, "log10_per_second": {"r²SCAN+rVV10": 0.4, "HSE06-D3(BJ)": 0.2, "rev-vdW-DF2": null, "RPBE": null}}, {"celsius": 550, "log10_per_second": {"r²SCAN+rVV10": null, "HSE06-D3(BJ)": 2.4, "rev-vdW-DF2": null, "RPBE": null}}, {"celsius": 700, "log10_per_second": {"r²SCAN+rVV10": null, "HSE06-D3(BJ)": 3.9, "rev-vdW-DF2": null, "RPBE": null}}]}]}, "notes": ["HSE06-D3(BJ)'s values are less sure, since the program warned of the path's end and the surface after the step (gap may close)."], "states": {"about": "All of these are r²SCAN+rVV10's, unless a key names another method. An atom's number is its place in the cell, and a bonded neighbour is any atom within about 1.3 times the sum of the covalent radii, which at a saddle can be a mere contact. Energies count from the surface before the step, with any arriving gas far away. An imaginary wavenumber is from DFT's curvature along a direction that the optimiser's model gave, so its size is a lower limit. Stiff vibrations are the harmonic ones above 1300 cm⁻¹, of the atoms around the reacting bonds alone. Atoms' moments are Hirshfeld's. A slab's gap and edges are those of the whole thin slab at its k-points, surface states and underside included, so they aren't the material's own. Those points omit Γ, so they can overstate even the slab's gap, and serve only to compare states. Where a molecule has no bound empty level, its LUMO is a state of its box. The dipole is the whole cell's, and is positive where its positive end is on top.", "in_order": [{"state": "the surface before the step", "is": "a minimum", "lengths_Å": {"In6–H125": 1.73}, "stiff_vibrations_per_cm": [1778], "bonded_neighbours_Å": {"In6": "H125 1.73, N17 2.18, N16 2.20, N20 2.20", "H125": "In6 1.73"}, "bader_charges_e": {"In6": 1.39, "H125": -0.34}, "gap_eV": {"r²SCAN+rVV10": 1.37, "HSE06-D3(BJ)": 1.99}, "band_edges_from_the_vacuum_eV": {"r²SCAN+rVV10": {"highest_filled": -6.63, "lowest_empty": -5.27}, "HSE06-D3(BJ)": {"highest_filled": -7.07, "lowest_empty": -5.08}}, "dipole_e_Å": 0.76}, {"state": "the arriving gas", "is": "a molecule of AlC₃H₉", "lengths_Å": {"Al127–C128": 1.95}, "bonded_neighbours_Å": {"Al127": "C132 1.95, C128 1.95, C136 1.95", "C128": "H130 1.09, H131 1.09, H129 1.10, Al127 1.95"}, "bader_charges_e": {"Al127": 2.35, "C128": -0.75}, "homo_lumo_gap_eV": {"r²SCAN+rVV10": 5.76, "HSE06-D3(BJ)": 6.41}}, {"state": "the path's start", "is": "a minimum", "energy_eV": -1.21, "lengths_Å": {"C128–H125": 2.93, "Al127–C128": 1.96, "In6–H125": 1.73, "Al127–In6": 4.54}, "bonded_neighbours_Å": {"In6": "H125 1.73, N16 2.19, N20 2.19, N17 2.19", "H125": "In6 1.73", "Al127": "H120 1.88, C132 1.95, C128 1.96, C136 2.08", "C128": "H129 1.09, H131 1.09, H130 1.09, Al127 1.96"}, "bader_charges_e": {"In6": 1.39, "H125": -0.34, "Al127": 2.35, "C128": -0.75, "sum over the atoms from the gas": 0.16}, "gap_eV": {"r²SCAN+rVV10": 1.38, "HSE06-D3(BJ)": 2.01}, "dipole_e_Å": 0.89, "other_bonds_since_the_reactants": "In10–C136 and H120–Al127 formed"}, {"state": "the saddle", "is": "a saddle", "energy_eV": -0.07, "lengths_Å": {"C128–H125": 1.46, "Al127–C128": 2.12, "In6–H125": 2.06, "Al127–In6": 3.85}, "angles_deg": {"Al127–C128–H125": 72, "In6–H125–C128": 161}, "imaginary_wavenumber_per_cm": 1105, "bonded_neighbours_Å": {"In6": "H125 2.06, N16 2.23, N17 2.24, N20 2.24", "H125": "In6 2.06", "Al127": "H120 1.74, C132 1.95, C136 1.98, C128 2.12", "C128": "H131 1.09, H129 1.09, H130 1.11, Al127 2.12"}, "bader_charges_e": {"In6": 1.04, "H125": -0.01, "Al127": 2.37, "C128": -0.59}, "gap_eV": {"r²SCAN+rVV10": 0.43, "HSE06-D3(BJ)": 0.67}, "dipole_e_Å": 1.3, "other_bonds_since_the_reactants": "H120–Al127 formed"}, {"state": "the path's end", "is": "a minimum", "energy_eV": -1.78, "lengths_Å": {"C128–H125": 1.09, "Al127–C128": 4.46, "In6–H125": 2.87, "Al127–In6": 5.27}, "bonded_neighbours_Å": {"In6": "N20 2.11, N16 2.11, N17 2.11", "H125": "C128 1.09", "Al127": "H124 1.72, H120 1.73, C132 1.95, C136 1.98", "C128": "H131 1.09, H130 1.09, H125 1.09, H129 1.09"}, "bader_charges_e": {"In6": 1.45, "H125": -0.01, "Al127": 2.34, "C128": -0.04}, "gap_eV": {"r²SCAN+rVV10": 0.46, "HSE06-D3(BJ)": 0.55}, "dipole_e_Å": 1.66, "other_bonds_since_the_reactants": "H120–Al127 and H124–Al127 formed"}, {"state": "the surface after the step", "is": "a minimum", "lengths_Å": {"Al127–In6": 5.12}, "bonded_neighbours_Å": {"In6": "N20 2.17, N17 2.17, N16 2.17", "Al127": "H124 1.73, H120 1.73, C132 1.94, C136 1.98"}, "bader_charges_e": {"In6": 1.09, "Al127": 2.34}, "moments_muB": {"cell": 1.0, "In6": 0.42}, "gap_eV": {"r²SCAN+rVV10": 0.0, "HSE06-D3(BJ)": 0.15}, "band_edges_from_the_vacuum_eV": {"HSE06-D3(BJ)": {"highest_filled": -4.15, "lowest_empty": -4.0}}, "dipole_e_Å": 1.42, "other_bonds_since_the_reactants": "H120–Al127 and H124–Al127 formed"}, {"state": "the leaving gas", "is": "a molecule of CH₄", "lengths_Å": {"C128–H125": 1.09}, "bonded_neighbours_Å": {"H125": "C128 1.09", "C128": "H129 1.09, H131 1.09, H130 1.09, H125 1.09"}, "bader_charges_e": {"H125": -0.01, "C128": 0.02}, "homo_lumo_gap_eV": {"r²SCAN+rVV10": 9.74, "HSE06-D3(BJ)": 10.18}}]}, "structures": {"about": "Positions in Å of the reacting groups and the atoms that hold them, with the vacuum along +z. The slab is periodic in its plane, so two bonded atoms may be printed a cell apart. The minima and saddles are r²SCAN+rVV10's.", "the path's start": "In6 4.09 3.53 17.36; In10 4.10 7.08 17.17; N16 5.14 1.79 16.54; N17 2.05 3.53 16.57; N20 5.12 5.29 16.57; H120 1.11 5.34 19.11; H124 1.01 8.87 19.08; H125 4.10 3.49 19.09; Al127 2.02 5.81 20.70; C128 2.54 4.10 21.49; H129 3.62 3.96 21.53; H130 2.16 4.03 22.52; H131 2.14 3.24 20.95; C132 0.73 6.98 21.58; H133 -0.13 6.40 21.93; H134 1.19 7.42 22.47; H135 0.36 7.79 20.96; C136 3.51 6.73 19.60; H137 4.35 7.17 20.14; H138 3.75 5.79 19.10; H139 2.82 7.45 19.15", "the saddle": "In6 4.05 3.55 17.51; In10 4.11 7.07 16.99; N16 5.12 1.83 16.59; N17 2.04 3.49 16.53; N20 5.12 5.27 16.57; H120 1.28 5.17 19.05; H124 1.00 8.75 19.12; H125 3.48 3.89 19.46; Al127 2.36 5.52 20.36; C128 3.25 3.67 20.89; H129 4.32 3.49 21.00; H130 2.93 4.06 21.88; H131 2.72 2.73 20.76; C132 1.12 6.06 21.76; H133 0.40 5.27 22.01; H134 1.64 6.33 22.69; H135 0.54 6.93 21.45; C136 3.77 6.79 19.77; H137 4.26 7.28 20.62; H138 4.58 6.30 19.23; H139 3.31 7.63 19.22", "the path's end": "In6 4.08 3.53 16.96; In10 4.11 7.10 16.96; N16 5.15 1.76 16.59; N17 2.00 3.53 16.60; N20 5.15 5.31 16.57; H120 1.02 5.75 19.05; H124 1.01 8.40 19.04; H125 3.13 3.76 19.65; Al127 1.63 7.09 19.97; C128 4.07 3.36 20.04; H129 4.93 3.90 19.64; H130 4.07 3.48 21.12; H131 4.14 2.30 19.80; C132 0.76 7.07 21.71; H133 1.06 6.19 22.28; H134 1.04 7.95 22.30; H135 -0.33 7.05 21.63; C136 3.60 7.08 19.80; H137 4.03 7.06 20.81; H138 4.05 6.20 19.32; H139 4.03 8.00 19.37"}, "notes_on_the_results": {"doubts": ["In at least one state a carrier lies partly on the slab's held underside, so the energies may differ from a thick crystal's.", "By the surface after the step, H120–Al127 and H124–Al127 formed too. The equation doesn't show that, and the energies include it.", "In the surface after the step the total moment doesn't fit the number of electrons, since levels are partly filled. That is no true spin state of one reacting site.", "In the path's start, from which the barrier counts, the gas is bonded to In10 and not to the reacting site. It binds there by 1.21 eV in r²SCAN+rVV10, so much of that value may be its release, and not the reaction's own barrier.", "The single point of the surface after the step has a force of 0.51 eV/Å, where the run that made its structure had 0.01.", "The program warned of the electronic state or energy of the surface after the step (changed spin)."]}, "run_times": ["relaxations with the learned potential PET-MAD and D3(BJ) (126 atoms): 32 s on 8 vCPUs (Intel Xeon).", "search for the step's paths with the learned potential PET-MAD and D3(BJ) (139 atoms): 3,919 s on 16 vCPUs (AMD EPYC).", "r²SCAN+rVV10 relaxation in our DFT code, with the learned potential PET-MAD choosing the steps, 4 runs (126 to 139 atoms): 122 to 1,295 s each on 16 vCPUs (AMD EPYC, Intel Xeon).", "r²SCAN+rVV10 single point in our DFT code, with a search for lower electronic states, 7 runs (126 to 139 atoms): 218 to 2,792 s each on 16 vCPUs (AMD EPYC, Intel Xeon, Intel Xeon 6975P-C).", "r²SCAN+rVV10 relaxation of a molecule in our DFT code, with the learned potential PET-MAD choosing the steps, 2 runs (5 to 13 atoms): 29 to 46 s each on 8 vCPUs (AMD EPYC, Intel Xeon).", "r²SCAN+rVV10 single point of a molecule in our DFT code, with a search for lower electronic states, 2 runs (5 to 13 atoms): 40 to 44 s each on 8 vCPUs (AMD EPYC, Intel Xeon).", "r²SCAN+rVV10 search for saddles and their ends in our DFT code, with the learned potential PET-MAD choosing the steps (139 atoms): 4,796 s on 16 vCPUs (Intel Xeon).", "rev-vdW-DF2 single point of a molecule in our DFT code, with a search for lower electronic states, 2 runs (5 to 13 atoms): 20 to 31 s each on 8 vCPUs (AMD EPYC).", "RPBE single point of a molecule in our DFT code, with a search for lower electronic states, 2 runs (5 to 13 atoms): 13 to 19 s each on 8 vCPUs (AMD EPYC).", "HSE06-D3(BJ) single point of a molecule in our DFT code, with a search for lower electronic states, 2 runs (5 to 13 atoms): 26 to 40 s each on 8 vCPUs (AMD EPYC, Intel Xeon).", "rev-vdW-DF2 single point in our DFT code, with a search for lower electronic states (126 atoms): 189 s on 16 vCPUs (AMD EPYC).", "RPBE single point in our DFT code, with a search for lower electronic states (126 atoms): 146 s on 16 vCPUs (AMD EPYC).", "HSE06-D3(BJ) single point in our DFT code, with a search for lower electronic states (126 atoms): 2,280 s on 16 vCPUs (Intel Xeon).", "rev-vdW-DF2 single points on 4 structures in our DFT code, with a search for lower electronic states (139 atoms): 3,891 s on 16 vCPUs (Intel Xeon).", "RPBE single points on 4 structures in our DFT code, with a search for lower electronic states (139 atoms): 1,065 s on 16 vCPUs (AMD EPYC).", "HSE06-D3(BJ) single points on 4 structures in our DFT code, with a search for lower electronic states (139 atoms): 169 s on one H100.", "r²SCAN+rVV10 force constants by finite differences in our DFT code, 5 runs (126 to 139 atoms): 3,081 to 7,205 s each on 16 vCPUs (AMD EPYC, Intel Xeon).", "r²SCAN+rVV10 force constants by finite differences in our DFT code, 2 runs (5 to 13 atoms): 96 to 387 s each on 8 vCPUs (AMD EPYC)."]}